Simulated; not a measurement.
{"formula": "Be4Si2O7(OH)2", "space_group": "Cmc2_1", "property": "second-order optical susceptibility", "method": {"name": "r²SCAN perturbation theory to third order, for the electrons at low frequency with the ions held", "program": "The DFT code for the response for the crystal's structure, with our own scripts for the figures over directions", "known_error": "In our tests on 17 crystals with gaps over 1.5 eV in r²SCAN, a main entry was typically 15% from the one measured with infrared light and at worst 3 times it, in NaNO₂, and small entries were far rougher."}, "notes": ["The response has local fields but no excitons, and keeps r²SCAN's own gap, which is about 6.7 eV on its k-mesh, though a mesh can miss the band edges.", "d is half of χ⁽²⁾, in Voigt's notation with x, y and z along a, b and c. Symmetry, and Kleinman's at low frequency, gives the entries that aren't listed, and all change sign in the inverted crystal.", "A powder's d is Kurtz and Perry's root mean square over orientations, which ignores phase matching. The largest d is a size, without its sign.", "Miller's ratio is the powder's d over the cube of the mean linear susceptibility.", "The groups that contain hydrogen are held in one orientation here. In a real crystal such groups often turn or are disordered, which can average their share of the effect away.", "The remaining notes are on the crystal's structure and ground state.", "The gap in r²SCAN is typically 20 to 30% too narrow, by our tests."], "values": {"powder_d_pm_per_V": 0.32, "largest_d_with_pump_and_harmonic_polarised_alike_pm_per_V": 0.51, "light_polarised_for_that_d": "at θ = 52° from z and φ = 90° from x", "d_pm_per_V": {"d32": -0.41, "d33": -0.16, "d31": -0.13}, "refractive_indices_for_light_polarised": {"along a": 1.592, "along b": 1.609, "along c": 1.618}, "miller_ratio_pm_per_V": 0.08}, "measured": ["Measured: refractive index 1.602 (bertrandite, at 589 nm).", "Measured: refractive index 1.605 (bertrandite, at 589 nm, single tabulated index)."], "structure": {"cell": {"a": 8.703, "b": 15.224, "c": 4.564}, "sites": [["Be", "8b", 0.1723, 0.0528, 0], ["Be", "8b", 0.1737, 0.2797, 0.4949], ["H", "4a", 0, 0.1336, 0.7932], ["H", "4a", 0, 0.1997, 0.2804], ["Si", "8b", 0.1749, 0.3859, 0.9966], ["O", "4a", 0, 0.089, 0.9438], ["O", "4a", 0, 0.2439, 0.433], ["O", "4a", 0, 0.4159, 0.9345], ["O", "8b", 0.2065, 0.2905, 0.8448], ["O", "8b", 0.2085, 0.0429, 0.3499], ["O", "8b", 0.2098, 0.3757, 0.345]], "relaxed_in": "r²SCAN", "starting_structure": "a measured one from the Crystallography Open Database"}, "ground_state": {"method": "r²SCAN", "program": "dft", "energy_above_hull_meV_per_atom": 0, "magnetic_order": "none"}, "notes_on_the_results": {"notes": ["The structure was relaxed with older ones."]}, "run_times": {"this_property": ["r²SCAN DFPT Raman tensors and χ⁽²⁾ with their ground state (34 atoms, 16 k-points, further k-points of its own for the field's response): 4.2 min on 16 vCPUs (Intel Xeon)."]}}